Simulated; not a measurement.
{"formula": "FrGaH4", "space_group": "P4_2/nmc", "property": "spin–orbit splittings at the band edges", "method": {"name": "r²SCAN with spin–orbit coupling", "program": "dft", "known_error": "In our tests on 11 semiconductors with no atom heavier than tellurium, r²SCAN's split-off energies were typically 5% under the measured ones (in Carrier and Wei, arXiv:cond-mat/0403409), while its gaps are usually too narrow, and its spin splittings have had only one test against measurement (Sakano et al., arXiv:1205.3005)."}, "notes": ["The bands, and so the gap, were made self-consistent with spin–orbit coupling, with no atom moved.", "The crystal has an inversion, which with time reversal keeps every level twofold, so no band's spins are split.", "Coordinates of k are in the reciprocal axes of the conventional cell.", "The remaining notes are on the crystal's structure and ground state.", "Nearly all the compounds of Fr from which the hull is built are copies of like elements' compounds, so a missing competing phase is likelier than usual.", "The gap in r²SCAN is typically 20 to 30% too narrow, by our tests."], "structure": {"origin_choice": 2, "cell": {"a": 5.675, "c": 7.965}, "sites": [["Fr", "2a", 0.75, 0.25, 0.75], ["Ga", "2b", 0.75, 0.25, 0.25], ["H", "8g", 0.25, 0.5215, 0.6349]], "relaxed_in": "r²SCAN", "starting_structure": "a guess, made by putting other elements into another crystal's structure, with its cell estimated from like compounds, by learned potentials and a fit to DFT's volumes"}, "values": {"r²SCAN_gap_without_the_coupling_eV": 5.09, "r²SCAN_gap_with_the_coupling_eV": 5.04, "valence_top_at": "Γ", "conduction_bottom_at": "near k = (0, 0, 0.29)", "valence_spin_splitting_meV": 0, "valence_spin_splitting_coefficient_α_eV_Å": 0, "conduction_spin_splitting_meV": 0, "conduction_spin_splitting_coefficient_α_eV_Å": 0}, "ground_state": {"method": "r²SCAN", "program": "dft", "energy_above_hull_meV_per_atom": 0, "magnetic_order": "none"}, "notes_on_the_results": {"notes": ["Without the coupling, neither edge is a threefold level that lies clear of the other bands, so no split-off energy is given."]}, "run_times": {"this_property": ["r²SCAN+SOC single point with band energies (12 atoms, 36 k-points, with a search for the band edges over many further k-points): 2.0 min on 16 vCPUs (Intel Xeon)."]}}